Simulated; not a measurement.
{"formula": "C17H15CdNO6", "space_group": "C2/c", "property": "refractive index and optical absorption", "method": {"name": "r²SCAN+rVV10 by independent particles, moved to HSE06's gap, without excitons, local fields, phonons or spin–orbit coupling", "program": "dft", "known_error": "In our tests on 54 crystals with direct gaps over 1.2 eV, it missed the refractive index measured below the gap by 3% on average, while Abbe numbers were about a quarter too high, and absorption near the edge was often only half the measured."}, "notes": ["Local fields, which are strong in a molecule or a molecular ion, would lower the index most along its bonds, and can halve the birefringence, though they hardly changed a carbonate's.", "Coordinates of k are in the reciprocal axes of the conventional cell.", "The remaining notes are on the crystal's structure and ground state.", "The gap in r²SCAN+rVV10 is typically 20 to 30% too narrow, by our tests."], "structure": {"cell": {"a": 10.053, "b": 20.693, "c": 7.569, "beta": 107.81}, "sites": [["N", "4e", 0, 0.2457, 0.25], ["H", "4e", 0, 0.8518, 0.25], ["H", "8f", 0.0226, 0.256, 0.5958], ["H", "8f", 0.0243, 0.453, 0.5953], ["H", "8f", 0.1355, 0.4135, 0.9135], ["H", "8f", 0.1364, 0.2963, 0.9134], ["H", "8f", 0.2048, 0.0295, 0.2151], ["H", "8f", 0.2142, 0.2413, 0.3188], ["H", "8f", 0.2253, 0.1223, 0.3326], ["Cd", "4e", 0, 0.3556, 0.25], ["C", "4e", 0, 0.0396, 0.25], ["C", "4e", 0, 0.1105, 0.25], ["C", "4e", 0, 0.9041, 0.25], ["C", "8f", 0.0213, 0.4118, 0.8545], ["C", "8f", 0.0222, 0.2976, 0.8542], ["C", "8f", 0.1146, 0.0051, 0.2326], ["C", "8f", 0.1157, 0.0621, 0.7342], ["C", "8f", 0.12, 0.2124, 0.2893], ["C", "8f", 0.1244, 0.1458, 0.2925], ["C", "8f", 0.2428, 0.0969, 0.7223], ["O", "8f", 0.0298, 0.3545, 0.5799], ["O", "8f", 0.1619, 0.4363, 0.3128], ["O", "8f", 0.2464, 0.3433, 0.2469]], "relaxed_in": "r²SCAN+rVV10", "starting_structure": "a measured one from the Crystallography Open Database"}, "values": {"refractive_index_at_long_wavelengths": 1.77, "electronic_permittivity": 3.13, "refractive_index_at_589_nm": 1.82, "refractive_index_at_589_nm_by_polarisation": {"perpendicular to the ab plane": 1.56, "along a": 1.87, "along b": 1.99}, "birefringence_at_long_wavelengths": 0.377, "birefringence_at_589_nm": 0.435, "abbe_number": 22, "onset_of_direct_absorption_at_1_per_μm_eV": 4.31, "onset_above_band_gap_eV": 0.04, "onset_of_direct_absorption_at_10_per_μm_eV": 4.42, "direct_absorption_at_589_nm_per_μm": 0, "efficiency_of_an_ideal_solar_cell_0.5_μm_thick_by_direct_absorption_percent": 0.0}, "ground_state": {"method": "r²SCAN+rVV10", "program": "dft", "energy_above_hull_meV_per_atom": 193, "magnetic_order": "none"}, "notes_on_the_results": {"notes": ["Every transition is moved up by 0.95 eV, which makes the least direct gap 4.31 eV, as in HSE06. The band gap in HSE06 is 4.27 eV, and without phonons nothing is absorbed between the two.", "The transition across r²SCAN+rVV10's least direct gap, at a point near k = (0.08, 0.08, −0.45), is weak: its Kane energy 2|p|²/m is 0.09 eV, as a mean over polarisations. Several states lie at each end, and the Kane energy is summed over those at one end. The first transition at that point whose mean Kane energy is 1 eV or more lies 0.24 eV higher.", "Some polarisation reaches 1 per μm at 4.31 eV, and at 4.65 eV all of them do, a spread of 0.34 eV. The first polarisation lies along b and the last at 41° from c, 90° apart.", "Up to 11 eV, the mean ε₂, smoothed by 0.1 eV, has 6 peaks, of which the lowest in energy and the most prominent are 3.8 at 4.6 eV, 3.2 at 5.2 eV, 3.0 at 6.4 eV and 1.3 at 7.6 eV.", "The onsets share the error of HSE06's gap. In our tests on crystals other than halides to which it gave 4 to 6 eV, HSE06 missed 14 measured band gaps by 0.4 eV on average, nearly always too narrow, and 28 edges of absorption by as much, either way."]}, "run_times": {"this_property": ["HSE06 single point with band energies (80 atoms, 9 k-points, bands at 6 k-points): 35 s on 32 vCPUs (AMD EPYC).", "r²SCAN+rVV10 single point with independent-particle optics (80 atoms, 24 k-points, 330 bands, k·p interpolation between the k-points): 68 s on 16 vCPUs (AMD EPYC).", "r²SCAN+rVV10 single point with independent-particle optics (80 atoms, 24 k-points, 1 k-point for the optics, 110 empty bands): 39 s on 16 vCPUs (AMD EPYC).", "Together these used 47 vCPU-minutes."]}}